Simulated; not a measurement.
{"formula": "LaAuTe2", "space_group": "Pbcm", "property": "phonon spectrum", "method": {"name": "harmonic phonons by finite displacements in r²SCAN+rVV10", "program": "The DFT code for the forces and phonopy 4.13 for the interpolation, with our own scripts for the force constants and sums", "known_error": "In our tests of r²SCAN on insulators without moments, the highest optical frequency at Γ, without any longitudinal shift, was typically 1.3% from the measured one (91 crystals) and the entropy at 298 K 1.2% (62), with nine in ten within about 6 and 4%, but one soft polar mode was 30% too low."}, "notes": ["The force constants are from frozen waves at 8 distinct wavevectors, on a superlattice that is at least 13 Å across.", "The LO–TO splitting is from Born charges and ε∞ found by perturbation theory with r²SCAN.", "The sums over the modes are given whether or not the crystal survives to each temperature, and leave out anharmonicity and thermal expansion.", "An instability between the calculated wavevectors could be missed, as could a weak one to a uniform strain.", "The Debye temperature is that of a Debye spectrum with the same mean frequency, and can lie far from the usual one, which rests on the sound waves.", "The dispersion's lines are in the reciprocal axes of the conventional cell, and run from Γ up to the wave that doubles the primitive cell. A point with * is interpolated, which is least sure for the lowest branches, and can make a real mode imaginary. At ζ = 0 the longitudinal modes have their shift for that direction.", "Wavevectors q are in the reciprocal axes of the conventional cell.", "The values leave out spin–orbit coupling.", "The remaining notes are on the crystal's structure and ground state.", "Without spin–orbit coupling, a narrow gap in r²SCAN+rVV10 of a compound of Sb, Te, Hg or Tl can be too wide as well as too narrow.", "With spin–orbit coupling a gap in r²SCAN+rVV10 is usually too narrow, so it needn't be nearer the real one than the gap without."], "values": {"has_imaginary_modes": false, "highest_frequency_cm-1": 164, "optical_frequencies_at_gamma_cm-1": [31, 31, 34, 40, 41, 44, 44, 45, 45, 52, 53, 62, 65, 66, 73, 74, 79, 82, 94, 94, 95, 97, 104, 110, 112, 114, 119, 121, 123, 124, 124, 130, 131, 131, 132, 134, 136, 138, 140, 145, 145, 155, 162, 162, 164], "frequencies_at_zone_boundary_cm-1": {"q = (1/2, 0, 0)": [21, 26, 27, 31, 36, 37, 39, 40, 43, 44, 44, 50, 56, 56, 62, 65, 67, 71, 79, 79, 82, 92, 94, 95, 96, 102, 108, 115, 116, 118, 121, 124, 124, 125, 129, 130, 132, 133, 134, 136, 139, 141, 148, 148, 156, 161, 161, 164], "q = (0, 1/2, 0)": [27, 27, 31, 31, 39, 39, 41, 41, 41, 41, 53, 53, 60, 60, 63, 63, 72, 72, 74, 74, 78, 78, 86, 86, 106, 106, 110, 110, 114, 114, 122, 122, 127, 127, 130, 130, 132, 132, 139, 139, 145, 145, 150, 150, 160, 160, 163, 163], "q = (0, 0, 1/2)": [28, 28, 30, 30, 38, 38, 41, 41, 49, 49, 51, 51, 56, 56, 59, 59, 68, 68, 70, 70, 88, 88, 92, 92, 99, 99, 114, 114, 114, 114, 122, 122, 125, 125, 130, 130, 134, 134, 135, 135, 142, 142, 146, 146, 161, 161, 162, 162], "q = (1/2, 1/2, 0)": [31, 31, 37, 37, 38, 38, 40, 40, 42, 42, 51, 51, 59, 59, 60, 60, 66, 66, 78, 78, 78, 78, 98, 98, 107, 107, 114, 114, 117, 117, 119, 119, 127, 127, 128, 128, 128, 128, 134, 134, 140, 140, 145, 145, 160, 160, 163, 163], "q = (1/2, 0, 1/2)": [32, 32, 34, 34, 39, 39, 42, 42, 49, 49, 51, 51, 52, 52, 68, 68, 70, 70, 74, 74, 85, 85, 88, 88, 99, 99, 113, 113, 119, 119, 124, 124, 124, 124, 127, 127, 132, 132, 135, 135, 136, 136, 142, 142, 161, 161, 162, 162], "q = (0, 1/2, 1/2)": [33, 33, 33, 33, 37, 37, 37, 37, 49, 49, 49, 49, 54, 54, 54, 54, 69, 69, 69, 69, 95, 95, 95, 95, 110, 110, 110, 110, 116, 116, 116, 116, 130, 130, 130, 130, 133, 133, 133, 133, 140, 140, 140, 140, 162, 162, 162, 162], "q = (1/2, 1/2, 1/2)": [36, 36, 36, 36, 39, 39, 39, 39, 49, 49, 49, 49, 56, 56, 56, 56, 64, 64, 64, 64, 104, 104, 104, 104, 109, 109, 109, 109, 113, 113, 113, 113, 125, 125, 125, 125, 133, 133, 133, 133, 141, 141, 141, 141, 161, 161, 161, 161]}, "dispersion_cm-1": {"(ζ, 0, 0)": {"ζ = 0": [0, 0, 0, 31, 31, 34, 40, 41, 44, 44, 45, 45, 52, 53, 62, 65, 66, 73, 74, 79, 82, 94, 94, 95, 97, 104, 110, 112, 116, 121, 123, 124, 124, 130, 131, 131, 131, 131, 133, 138, 139, 145, 145, 151, 155, 162, 162, 164], "ζ = 1/4*": [14, 18, 30, 34, 35, 37, 37, 39, 40, 42, 48, 48, 51, 54, 60, 65, 65, 69, 79, 81, 82, 90, 94, 96, 98, 103, 109, 113, 115, 121, 123, 124, 124, 126, 130, 130, 131, 133, 134, 135, 140, 142, 147, 150, 155, 161, 161, 164], "ζ = 1/2": [21, 26, 27, 31, 36, 37, 39, 40, 43, 44, 44, 50, 56, 56, 62, 65, 67, 71, 79, 79, 82, 92, 94, 95, 96, 102, 108, 115, 116, 118, 121, 124, 124, 125, 129, 130, 132, 133, 134, 136, 139, 141, 148, 148, 156, 161, 161, 164]}, "(0, ζ, 0)": {"ζ = 0": [0, 0, 0, 31, 31, 34, 40, 41, 44, 45, 45, 45, 52, 53, 62, 65, 66, 73, 74, 81, 82, 94, 94, 95, 97, 104, 110, 112, 114, 119, 121, 124, 124, 129, 130, 131, 131, 133, 136, 138, 140, 145, 145, 152, 162, 162, 162, 164], "ζ = 1/4*": [16, 19, 29, 31, 35, 36, 38, 41, 42, 44, 50, 50, 52, 58, 61, 63, 65, 68, 74, 77, 85, 88, 89, 98, 99, 102, 108, 113, 114, 118, 122, 123, 124, 129, 130, 130, 131, 132, 137, 138, 144, 145, 145, 152, 161, 161, 162, 164], "ζ = 1/2": [27, 27, 31, 31, 39, 39, 41, 41, 41, 41, 53, 53, 60, 60, 63, 63, 72, 72, 74, 74, 78, 78, 86, 86, 106, 106, 110, 110, 114, 114, 122, 122, 127, 127, 130, 130, 132, 132, 139, 139, 145, 145, 150, 150, 160, 160, 163, 163]}, "(0, 0, ζ)": {"ζ = 0": [0, 0, 0, 31, 31, 34, 40, 41, 44, 44, 45, 49, 52, 53, 62, 65, 66, 73, 74, 79, 82, 94, 95, 95, 97, 104, 110, 112, 114, 119, 121, 123, 124, 124, 130, 131, 131, 133, 136, 138, 140, 145, 145, 152, 155, 162, 164, 164], "ζ = 1/4*": [13, 18, 27, 32, 36, 37, 38, 41, 43, 45, 49, 53, 54, 55, 61, 62, 63, 69, 78, 79, 80, 88, 93, 96, 101, 104, 105, 112, 115, 119, 120, 122, 124, 126, 128, 131, 133, 135, 136, 138, 140, 141, 144, 151, 158, 162, 163, 163], "ζ = 1/2": [28, 28, 30, 30, 38, 38, 41, 41, 49, 49, 51, 51, 56, 56, 59, 59, 68, 68, 70, 70, 88, 88, 92, 92, 99, 99, 114, 114, 114, 114, 122, 122, 125, 125, 130, 130, 134, 134, 135, 135, 142, 142, 146, 146, 161, 161, 162, 162]}}, "density_of_states": {"bin_width_cm-1": 10, "percent_of_modes": [0, 0, 2, 11, 8, 8, 7, 4, 4, 4, 6, 7, 11, 12, 6, 2, 7]}, "mean_frequency_cm-1": 94, "mean_frequency_by_element_cm-1": {"La": 95, "Au": 64, "Te": 108}, "debye_temperature_of_the_mean_frequency_K": 180, "widest_gap_cm-1": 0, "zero_point_energy_meV_per_atom": 17.5, "vibrational_free_energy_meV_per_atom": {"50 K": 15, "100 K": 7, "200 K": -26, "298 K": -70, "600 K": -251, "1000 K": -551}, "vibrational_entropy_J_per_K_mol_atoms": {"50 K": 10.3, "100 K": 22.8, "200 K": 38.5, "298 K": 48.2, "600 K": 65.4, "1000 K": 78.1}, "isochoric_heat_capacity_J_per_K_mol_atoms": {"50 K": 14.3, "100 K": 21.0, "200 K": 23.8, "298 K": 24.4, "600 K": 24.8, "1000 K": 24.9}, "isochoric_specific_heat_at_298_K_J_per_g_K": 0.165, "mean_on_site_force_constant_N_per_m": {"La": 84, "Au": 70, "Te": 99}, "rms_displacement_along_one_axis_at_298_K_Å": {"La": 0.107, "Au": 0.141, "Te": 0.106}, "rms_displacement_along_one_axis_at_0_K_Å": {"La": 0.039, "Au": 0.043, "Te": 0.039}, "rms_displacement_by_axis_at_298_K_Å": {"La": {"a": 0.109, "b": 0.099, "c": 0.112}, "Au": {"a": 0.147, "b": 0.152, "c": 0.121}, "Te": {"a": 0.106, "b": 0.105, "c": 0.107}}}, "structure": {"cell": {"a": 6.837, "b": 8.085, "c": 8.445}, "sites": [["La", "4d", 0.1765, 0.0449, 0.25], ["Au", "4c", 0.4927, 0.25, 0], ["Te", "4c", 0.9083, 0.25, 0], ["Te", "4d", 0.3655, 0.4229, 0.25]], "relaxed_in": "r²SCAN+rVV10", "starting_structure": "a calculated one from the Open Quantum Materials Database"}, "ground_state": {"method": "r²SCAN+rVV10", "program": "dft", "energy_above_hull_meV_per_atom": 25, "magnetic_order": "none"}, "notes_on_the_results": {"notes": ["The optical frequencies at Γ are without the shift of the longitudinal modes, which takes none above the highest.", "The zone's boundary is listed only where a wave doubles the cell. The softest mode there has 43% of its kinetic energy on Te, 29% on Au and 28% on La, and moves the atoms mostly along c.", "The spectrum has no gap wider than 6 cm⁻¹."]}, "run_times": {"this_property": ["r²SCAN+rVV10 single point (16 atoms, 64 k-points): 46 s on 4 vCPUs (Intel Xeon).", "r²SCAN+rVV10 single point, 62 runs: from 12 s (16 atoms, 64 k-points) to 2.9 min (32 atoms, 32 k-points) on 16 vCPUs, summing to 53 min.", "r²SCAN DFPT permittivity and Born charges with their ground state (16 atoms, 54 k-points, further k-points of its own for the field's response): 2.8 min on 16 vCPUs (Intel Xeon).", "phonopy, phonon spectrum and thermal properties from given force constants (16 atoms): 2 s on 4 vCPUs (AMD EPYC).", "phonopy, phonon density of states from given force constants (16 atoms): 2 s on 4 vCPUs (AMD EPYC).", "phonopy, phonon dispersion from given force constants (16 atoms): 1 s on 4 vCPUs (AMD EPYC).", "Together these used 15 vCPU-hours."]}}